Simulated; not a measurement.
{"material": "amorphous Si₅₃Al₄₇ oxynitride with 42% N", "family": "silicate glasses and oxynitrides", "design": {"base": "Si", "second": "Al", "second_percent": 47, "third": null, "third_percent": 0, "fourth": null, "fourth_percent": 0, "nitrogen": 42}, "nominal_atomic_percent": {"Al": 19.12, "N": 24.92, "O": 34.41, "Si": 21.56}, "method": "One cell of this glass, which learned potentials quenched from the melt and DFT then relaxed. One cell's values scatter about the glass's. Springs kept the hot anions from pairing. So fast a quench leaves more disorder than a real glass has, and the composition may really crystallise or unmix. VASP then calculated the cells in r²SCAN+rVV10 at one k-point, without spin. A cell counts as relaxed if no force is over 0.15 eV/Å. A learned potential proposes how the ions follow a strain or a field, and directions in which it slides are pinned. That can leave one cell's modulus a fifth too high. The moduli are Voigt's averages, an upper bound. Neighbours are counted within 1.32 times the cation's usual distance to its three nearest anions, and their means are over the cations. The mean bond length averages each kind of bond's median. The formation energy is from the elements' crystals and molecules, whose runs had their own cutoff and k-meshes, with no correction. The electrons' responses are plain r²SCAN's. The spectrum is of independent electrons on a finer mesh, with the empty bands raised by HSE06's shift. Tauc's line is fitted where α is 30,000 to 200,000 per cm, and no gap is given where it ends well below the cells' lowest transitions. The index is at 633 nm, from ε∞ in a finite field, with that spectrum's dispersion.", "check_against_measurements": {"summary": "Against measurements on dense films and bulk glasses of oxides and oxynitrides, this method's mean error, and its root-mean-square error in a change, were: density 1% low and 5% (45 cases); Young's modulus 18% low and 21% (29 cases); index 1% high and 3% (34 cases); dielectric constant κ 3% low and 37% (76 cases); Tauc gap 13% low and 23% (31 cases, and 1 with no value). Over amorphous materials of all sorts, they were 1% high and 2% for 50 bond lengths, and 1% high and 13% for 53 coordination numbers. No formation energy or thermal conductivity was compared.", "properties": {"density": {"bar": "met", "least_change_taken_as_resolved": "12%"}, "Young's modulus": {"bar": "missed, with an error in a change of 21% (23% among films), against a bar of 11% and 64% for predicting no change", "least_change_taken_as_resolved": "26%"}, "refractive index": {"bar": "missed, with an error in a change of 4.1% among films, against a bar of 3.5% and 19% for predicting no change", "least_change_taken_as_resolved": "7%"}, "dielectric constant κ": {"bar": "missed, with an error in a change of 37% (45% among films), against a bar of 15% and 90% for predicting no change", "least_change_taken_as_resolved": "45%"}, "Tauc gap": {"bar": "missed, with an error in a change of 23%, against a bar of 9% and 39% for predicting no change", "least_change_taken_as_resolved": "26%"}, "mean bond length": {"bar": "missed, with an error in a change of 2.7% among films, against a bar of 2% and 22% for predicting no change", "least_change_taken_as_resolved": "4%"}, "mean coordination number": {"bar": "missed, with an error in a change of 13% (15% among films), against a bar of 10% and 69% for predicting no change", "least_change_taken_as_resolved": "17%"}}}, "atoms_in_the_cell": {"Al": 20, "N": 26, "O": 35, "Si": 22}, "density_g_per_cm3": 2.924, "youngs_modulus_gpa": 156.667, "mean_coordination": 4.143, "mean_bond_length_angstrom": 1.763, "formation_energy_ev_per_atom": -2.201, "static_dielectric_constant": 8.274, "refractive_index": 1.795, "tauc_gap_ev": 5.143, "bulk_modulus_gpa": 94.514, "shear_modulus_gpa": 64.012, "electronic_dielectric_constant": 3.155, "hse06_gap_between_levels_at_gamma_ev": 4.452, "failures": [], "structure_from_the_learned_potential": {"cubic_cell_side_angstrom": 10.595, "positions_angstrom": {"Al": [[7.398, 4.452, 6.392], [5.911, 9.556, 6.523], [10.08, 1.501, 5.639], [3.501, 7.698, 8.724], [3.411, 4.302, 9.269], [3.408, 2.978, 3.635], [5.212, 1.908, 8.103], [8.24, 7.212, 10.16], [5.706, 4.724, 2.329], [7.809, 6.46, 4.0], [5.757, 1.717, 2.767], [3.764, 0.977, 5.433], [9.551, 9.355, 3.673], [0.969, 5.847, 9.538], [6.715, 0.593, 10.266], [2.081, 6.385, 6.383], [4.806, 7.044, 2.963], [1.697, 7.704, 3.453], [10.396, 7.437, 1.24], [3.537, 8.489, 4.975]], "N": [[0.407, 2.507, 0.875], [5.332, 8.904, 4.898], [2.197, 4.784, 0.058], [6.94, 1.974, 9.032], [1.809, 6.844, 8.156], [6.585, 4.468, 0.741], [8.525, 4.949, 2.996], [3.71, 10.339, 1.076], [9.645, 0.349, 2.686], [1.646, 7.937, 5.399], [3.997, 0.823, 9.022], [5.566, 1.716, 0.699], [7.729, 8.989, 6.838], [5.48, 8.503, 2.222], [3.981, 1.139, 3.559], [2.399, 3.986, 2.49], [5.072, 0.707, 6.694], [8.85, 0.923, 6.922], [4.366, 5.866, 1.49], [6.762, 0.149, 3.129], [0.441, 7.541, 10.137], [4.374, 5.924, 9.04], [0.055, 9.195, 7.519], [7.575, 2.455, 2.566], [2.613, 10.289, 6.29], [7.989, 8.31, 3.76]], "O": [[5.996, 9.659, 10.326], [8.156, 0.512, 0.684], [2.715, 3.591, 7.867], [1.653, 0.836, 2.425], [8.591, 6.962, 8.468], [8.77, 3.575, 0.339], [0.02, 4.422, 9.317], [2.698, 9.282, 3.43], [3.349, 6.964, 3.874], [6.121, 6.013, 3.504], [4.153, 7.908, 10.486], [1.514, 4.831, 5.886], [0.142, 10.483, 0.33], [3.125, 2.749, 5.396], [8.428, 3.606, 7.464], [3.873, 6.418, 6.476], [2.997, 2.313, 0.384], [5.751, 4.463, 7.033], [9.061, 6.121, 0.757], [8.001, 6.174, 5.888], [8.659, 9.974, 9.137], [9.609, 2.64, 4.423], [8.894, 8.545, 0.652], [1.567, 6.609, 1.976], [5.046, 3.377, 3.148], [4.921, 3.37, 9.345], [0.84, 2.232, 6.447], [6.565, 6.988, 10.476], [0.067, 8.23, 2.849], [6.19, 6.993, 7.443], [9.666, 1.972, 9.17], [2.402, 9.231, 8.808], [7.235, 3.656, 4.918], [10.562, 10.217, 5.086], [4.536, 8.908, 7.734]], "Si": [[2.677, 5.451, 1.619], [1.94, 3.386, 6.449], [9.229, 10.004, 0.043], [1.062, 9.424, 6.088], [3.062, 0.05, 2.63], [6.44, 9.133, 3.545], [9.011, 9.916, 7.502], [8.086, 0.883, 2.409], [5.079, 6.456, 10.554], [0.97, 8.297, 8.714], [10.096, 3.163, 10.147], [8.462, 2.128, 8.071], [5.061, 5.854, 7.416], [8.324, 3.376, 3.774], [1.894, 3.28, 1.025], [4.0, 1.102, 0.08], [3.548, 10.275, 7.828], [7.741, 7.317, 7.141], [6.189, 3.09, 10.381], [8.263, 4.747, 1.312], [4.909, 9.135, 0.794], [0.266, 0.928, 1.63]]}}, "structure_relaxed_by_dft": {"cubic_cell_side_angstrom": 10.574, "positions_angstrom": {"Al": [[7.379, 4.434, 6.375], [5.904, 9.51, 6.508], [10.049, 1.49, 5.618], [3.504, 7.681, 8.71], [3.39, 4.278, 9.26], [3.402, 2.968, 3.633], [5.203, 1.92, 8.08], [8.232, 7.196, 10.137], [5.709, 4.723, 2.344], [7.805, 6.451, 3.992], [5.747, 1.715, 2.749], [3.779, 0.972, 5.42], [9.523, 9.341, 3.671], [0.964, 5.854, 9.521], [6.717, 0.587, 10.231], [2.064, 6.37, 6.367], [4.795, 7.041, 2.986], [1.683, 7.689, 3.456], [10.382, 7.421, 1.251], [3.507, 8.502, 4.978]], "N": [[0.395, 2.513, 0.87], [5.315, 8.869, 4.881], [2.193, 4.784, 0.071], [6.93, 1.984, 9.011], [1.807, 6.842, 8.141], [6.558, 4.483, 0.729], [8.502, 4.943, 2.985], [3.691, 10.313, 1.063], [9.63, 0.35, 2.681], [1.615, 7.921, 5.388], [3.979, 0.839, 8.991], [5.559, 1.708, 0.7], [7.71, 8.958, 6.829], [5.478, 8.484, 2.211], [3.984, 1.131, 3.55], [2.383, 3.98, 2.504], [5.072, 0.683, 6.693], [8.812, 0.922, 6.895], [4.362, 5.856, 1.505], [6.756, 0.158, 3.137], [0.456, 7.553, 10.135], [4.364, 5.9, 9.027], [0.057, 9.197, 7.511], [7.569, 2.466, 2.538], [2.63, 10.244, 6.253], [7.974, 8.297, 3.759]], "O": [[5.973, 9.647, 10.289], [8.144, 0.522, 0.686], [2.697, 3.58, 7.854], [1.658, 0.865, 2.417], [8.594, 6.934, 8.45], [8.734, 3.576, 0.297], [0.037, 4.419, 9.287], [2.678, 9.267, 3.42], [3.328, 6.955, 3.874], [6.11, 6.008, 3.521], [4.14, 7.88, 10.469], [1.496, 4.814, 5.862], [0.149, 10.466, 0.329], [3.114, 2.731, 5.392], [8.42, 3.616, 7.458], [3.855, 6.377, 6.466], [2.992, 2.32, 0.387], [5.726, 4.411, 7.015], [9.06, 6.106, 0.75], [7.995, 6.148, 5.871], [8.623, 9.97, 9.123], [9.606, 2.637, 4.398], [8.871, 8.527, 0.656], [1.552, 6.598, 1.98], [5.037, 3.37, 3.141], [4.903, 3.36, 9.336], [0.829, 2.207, 6.44], [6.559, 6.981, 10.442], [0.064, 8.222, 2.851], [6.185, 6.937, 7.423], [9.657, 1.959, 9.14], [2.411, 9.225, 8.785], [7.22, 3.619, 4.911], [10.532, 10.212, 5.08], [4.543, 8.876, 7.716]], "Si": [[2.676, 5.445, 1.634], [1.923, 3.371, 6.437], [9.212, 9.985, 0.047], [1.059, 9.413, 6.078], [3.055, 0.053, 2.617], [6.432, 9.116, 3.538], [8.983, 9.898, 7.486], [8.075, 0.888, 2.406], [5.082, 6.422, 10.542], [0.976, 8.299, 8.71], [10.078, 3.16, 10.11], [8.448, 2.129, 8.048], [5.041, 5.812, 7.405], [8.313, 3.373, 3.758], [1.883, 3.28, 1.036], [3.989, 1.101, 0.072], [3.562, 10.258, 7.802], [7.732, 7.287, 7.127], [6.182, 3.086, 10.364], [8.245, 4.737, 1.299], [4.898, 9.111, 0.788], [0.265, 0.939, 1.625]]}}, "run_times": ["melt and quench on the learned potential PET-MAD-S 1.6 (with VASP's single points, to correct its pressure), 6 runs (101 to 103 atoms): 5,475 to 7,257 s each on 4 vCPUs (AMD EPYC).", "r²SCAN+rVV10 relaxation in VASP, 6 runs (101 to 103 atoms): 168 to 335 s each on 16 vCPUs (AMD EPYC, Intel Xeon).", "r²SCAN response to a field in VASP, 4 runs (101 to 103 atoms): 569 to 1,270 s each on 16 vCPUs (AMD EPYC, Intel Xeon).", "r²SCAN+rVV10 force constants in VASP, 4 runs (101 to 103 atoms): 338 to 542 s each on 16 vCPUs (AMD EPYC).", "r²SCAN+rVV10 elastic constants in VASP, 6 runs (101 to 103 atoms): 582 to 797 s each on 16 vCPUs (AMD EPYC, Intel Xeon).", "HSE06 levels in VASP, 4 runs (101 to 103 atoms): 89 to 155 s each on 16 vCPUs (AMD EPYC).", "r²SCAN optical spectrum in VASP, 4 runs (101 to 103 atoms): 279 to 643 s each on 16 vCPUs (AMD EPYC, Intel Xeon)."]}